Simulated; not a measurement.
{"formula": "CsCu5S3", "space_group": "Pmma", "property": "effective masses", "method": {"name": "r²SCAN without spin–orbit coupling or phonons, as the bare bands' conductivity masses, averaged over each edge's carriers at 300 K", "program": "The DFT code and BoltzTraP2 26.3.1"}, "notes": ["A carrier's mass is the harmonic mean over directions.", "The distance to the next band is the least at one k-point, among the states within 0.1 eV of the edge.", "Values are capped at 50 mₑ. A heavier mass is only rough, and the interpolation's noise can make it far too light.", "Coordinates of k are in the reciprocal axes of the conventional cell.", "The remaining notes are on the crystal's structure and ground state.", "r²SCAN puts Cu's and Ag's filled d levels too high, so such a compound's gap is typically 0.6 to 1.1 eV too narrow, and can close."], "caution": "Some of these results are doubtful; see the notes after them.", "values": {"electron_mass_mₑ": 0.64, "electron_masses_by_direction_mₑ": {"along a": 0.42, "along c": 0.49, "along b": 3.6}, "electron_density_of_states_mass_mₑ": 1.2, "effective_density_of_conduction_states_at_300_K_per_cm3": 3.4e+19, "conduction_bottom_at": "Γ", "distance_to_the_next_conduction_band_eV": 0.72, "hole_mass_mₑ": 0.68, "hole_masses_by_direction_mₑ": {"along b": 0.24, "along a": 3.8, "along c": "over 50"}, "hole_density_of_states_mass_mₑ": 2.4, "effective_density_of_valence_states_at_300_K_per_cm3": 9.3e+19, "valence_top_at": "zone-boundary point k = (0, 0, 0.5)", "distance_to_the_next_valence_band_eV": 0.08}, "structure": {"cell": {"a": 9.584, "b": 3.884, "c": 9.055}, "sites": [["Cs", "2e", 0.25, 0, 0.0566], ["Cu", "2f", 0.25, 0.5, 0.7124], ["Cu", "4i", 0.0807, 0, 0.6344], ["Cu", "4j", 0.1126, 0.5, 0.4241], ["S", "2e", 0.25, 0, 0.4535], ["S", "4j", 0.0294, 0.5, 0.7752]], "relaxed_in": "r²SCAN", "starting_structure": "a measured one from the Crystallography Open Database"}, "ground_state": {"method": "r²SCAN", "program": "dft", "energy_above_hull_meV_per_atom": 11, "magnetic_order": "none"}, "notes_on_the_results": {"notes": ["Holes, whose edge lies at the zone-boundary point k = (0, 0, 0.5): 0.24 mₑ along b, 3.84 along a and 68 along c, with a harmonic mean of 0.68. Their density-of-states mass, with all bands and valleys, is 2.39 mₑ. At the edge's own wavevector, the next band lies 0.43 eV lower. Among the states within 0.1 eV of the edge, that vertical distance falls to about 0.08 eV.", "The gap of these bands, 0.57 eV, is well under HSE06's with spin–orbit coupling, 1.24, so a light band's mass is probably too light.", "The remaining notes are on the crystal's structure and ground state.", "An estimate puts this formula's other structure higher. It rests on a stored DFT result in the DFT code's r²SCAN+rVV10, shifted by a fit to the scale of the DFT code's r²SCAN. Only the shift depends on a structure that a learned potential relaxed."], "on_the_method": {"known_error": "These bands' gap is far from HSE06's, which our tests don't cover, and a light band's mass can then be off by a factor of two or more."}}, "run_times": {"this_property": ["r²SCAN single point with band energies, 6 runs (18 atoms, 72 k-points): from 16 s (bands at 46 k-points) to 34 s (bands at 251 k-points) on 16 vCPUs (AMD EPYC), summing to 2.9 min.", "BoltzTraP2, band interpolation and Boltzmann transport (18 atoms, 5 bands, 730 irreducible k-points): 19 s on 4 vCPUs (AMD EPYC).", "Together these used 47 vCPU-minutes."]}}